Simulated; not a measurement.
{"formula": "Sc2HfTe4", "space_group": "C2/m", "property": "relaxed structure and formation energy", "method": {"name": "r²SCAN+rVV10", "program": "dft"}, "notes": ["A learned potential took the relaxation's first steps, and DFT finished it. No distortion of lower symmetry was looked for, except any that an order of spins or orbitals brings, so the crystal may be unstable against one.", "The values with spin–orbit coupling rest on a further run, with no atom moved. All the others leave it out.", "The hull is built from a list of measured and predicted phases of these elements, in the same method. Most of those were relaxed by a learned potential and then loosely by DFT, which in a few left the potential's cell as it was.", "In our tests the cohesive energies of 22 transition metals missed by 0.4 eV per atom on average, and a compound carries its elements' errors in proportion.", "The states at the Fermi level are averaged over about 0.1 eV.", "A label such as Te1 counts that element's sites, in the structure's order.", "The formation energy is relative to hcp Sc (ferromagnetic in r²SCAN+rVV10, unlike the real metal; the moments lower that metal by about 40 meV per Sc atom), hcp Hf and trigonal Te.", "Our list of phases has no other structure of this formula, so none was compared."], "values": {"formation_energy_eV_per_atom": -1.242, "energy_above_hull_meV_per_atom": 24, "cohesive_energy_eV_per_atom": 4.83, "band_gap_eV": 0.0, "states_at_fermi_level_per_eV_per_atom": 0.23, "unenhanced_sommerfeld_coefficient_mJ_per_K2_per_mol_of_atoms": 0.54, "density_g_per_cm3": 6.64, "volume_Å3_per_atom": 27.81, "magnetic_order": "none", "formation_energy_with_spin_orbit_eV_per_atom": -1.233, "band_gap_with_spin_orbit_eV": 0.0, "states_at_fermi_level_with_spin_orbit_per_eV_per_atom": 0.23, "dimensions_of_bonding": 3, "is_polar": false, "nearest_neighbours_Å": {"Hf–Te": 2.87, "Sc–Te": 2.88}, "neighbours": {"Sc": "6 Te at 2.88 to 3.04 Å and 1 Hf at 3.25 Å [ScTe₆ octahedron, angles 84 to 96°]", "Hf": "6 Te (2 at 2.87 and 4 at 2.91 Å) and 2 Sc at 3.25 Å [HfTe₆ octahedron, angles 86 to 94°]", "Te1": "1 Hf at 2.87 Å and 3 Sc (1 at 2.88 and 2 at 2.89 Å)", "Te2": "2 Hf at 2.91 Å and 3 Sc (2 at 2.97 and 1 at 3.04 Å)"}, "shortest_distances_of_other_pairs_Å": {"Sc–Sc": 3.88}, "lowest_mixture_of_other_formulas": [{"formula": "Sc3Te4", "space_group": "Pbam", "share_of_atoms": 0.667, "formation_energy_eV_per_atom": -1.455, "structure_is_by_analogy": true}, {"formula": "Hf5Te8", "space_group": "C2/m", "share_of_atoms": 0.265, "formation_energy_eV_per_atom": -0.935, "structure_is_by_analogy": true}, {"formula": "Hf3Te2", "space_group": "I4/mmm", "share_of_atoms": 0.068, "formation_energy_eV_per_atom": -0.709, "structure_is_from": "the Materials Project"}], "energy_above_that_mixture_meV_per_atom": 24}, "structure": {"cell": {"a": 14.907, "b": 4.108, "c": 7.251, "beta": 118.76}, "sites": [["Sc", "4i", 0.2484, 0, 0.2252], ["Hf", "2a", 0, 0, 0], ["Te", "4i", 0.1154, 0, 0.7773], ["Te", "4i", 0.3747, 0, 0.7019]], "relaxed_in": "r²SCAN+rVV10", "before_relaxation": {"source": "a calculated one from the Alexandria database", "space_group": "C2/m", "cell": {"a": 15.004, "b": 4.121, "c": 7.284, "beta": 118.53}, "sites": [["Sc", "4i", 0.2475, 0, 0.2243], ["Hf", "2a", 0, 0, 0], ["Te", "4i", 0.1156, 0, 0.7774], ["Te", "4i", 0.3752, 0, 0.7013]]}}, "notes_on_the_results": {"notes": ["Through its 6 Te, Sc shares a face with 1 Hf, edges with 6 Sc, and corners with 6 Hf. Through its 6 Te, Hf shares faces with 2 Sc, edges with 2 Hf, and corners with 12 Sc.", "No lower state came from starting with parallel or opposed spins.", "It has no gap, as the valence and conduction bands overlap, by at least 0.50 eV.", "With spin–orbit coupling it has no gap, as the valence and conduction bands overlap by at least 0.49 eV. Without it there is none, as they overlap by at least 0.50 eV. The two overlaps come from different k-points, so a change in them needn't all be the coupling's."], "on_the_method": {"known_error": "On compounds with a large volume per atom in our tests, it missed measured formation enthalpies by 0.06 eV per atom and volumes by 1.7% on average. Its competing phases and elements may have used any of our builds. Put on one zero, their energies agreed within 0.13 meV per atom in nine of ten, but about one magnetic run in fifty ended in another state."}}, "run_times": {"relaxation_and_ground_state": ["The learned potential PET-MAD, first guess at the structure, which DFT may not use (7 atoms): 11 s on 4 vCPUs (AMD EPYC).", "r²SCAN+rVV10 single point, 5 runs (7 atoms): from 11 s (200 k-points, light settings) to 15 s (48 k-points, spin-polarised) on 4 vCPUs (AMD EPYC), summing to 65 s.", "r²SCAN+rVV10 single point, 8 runs: from 9 s (7 atoms, 200 k-points, spin-polarised, light settings) to 28 s (14 atoms, 120 k-points, spin-polarised, light settings) on 16 vCPUs (AMD EPYC), summing to 2.1 min.", "r²SCAN+rVV10 relaxation (7 atoms, 200 k-points, 5 steps): 16 s on 16 vCPUs (AMD EPYC).", "r²SCAN+rVV10 single point with band energies, 2 runs (7 atoms, 240 k-points): 12 s (bands at 296 k-points) and 28 s (bands at 1,077 k-points) on 16 vCPUs (AMD EPYC).", "r²SCAN+rVV10 single point with band energies (7 atoms, 240 k-points, bands at 18 k-points): 18 s on 4 vCPUs (AMD EPYC).", "r²SCAN+rVV10 single point with density of states (7 atoms, 108 k-points, 864-point k-mesh for the density of states): 10 s on 16 vCPUs (AMD EPYC).", "r²SCAN+rVV10+SOC single point with density of states (7 atoms, 108 k-points, 864-point k-mesh for the density of states): 36 s on 16 vCPUs (AMD EPYC).", "r²SCAN+rVV10+SOC single point with band energies (7 atoms, 108 k-points, bands at 13 k-points): 17 s on 16 vCPUs (AMD EPYC).", "Together these used 71 vCPU-minutes."]}}